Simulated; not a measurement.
{"formula": "GaMoF6", "space_group": "R-3", "property": "effective masses", "method": {"name": "r²SCAN+U without spin–orbit coupling or phonons, as the bare bands' conductivity masses, averaged over each edge's carriers at 300 K", "program": "The DFT code and BoltzTraP2 26.3.1"}, "notes": ["A carrier's mass is the harmonic mean over directions.", "The distance to the next band is the least at one k-point, among the states within 0.1 eV of the edge.", "A density-of-states mass is that of one band with both spins which would hold as many carriers.", "The moments are held in their order, which a real crystal may have lost at 300 K. Another order, even of nearly the same energy, can halve or double a heavy mass.", "These masses can depend strongly on the U, and with the same U two codes differed by a quarter in one of our tests. Real carriers in such a crystal may hop as small polarons, which are left out.", "Coordinates of k are in the reciprocal axes of the conventional cell.", "The remaining notes are on the crystal's structure and ground state.", "The gap in r²SCAN+U may be too narrow, but a U on Mo or W can also open a gap in a crystal that is really a metal.", "r²SCAN+U can choose the wrong magnetic order, or give one to a crystal that really has none."], "caution": "Some of these results are doubtful; see the notes after them.", "values": {"electron_mass_mₑ": 1.5, "electron_masses_by_direction_mₑ": {"in the ab plane": 1.8, "along c": 1.1}, "electron_density_of_states_mass_mₑ": 2.0, "effective_density_of_conduction_states_at_300_K_per_cm3": 7e+19, "conduction_bottom_at": "zone-boundary point k = (0, 0.5, 1)", "distance_to_the_next_conduction_band_of_its_spin_eV": 0.98, "distance_to_the_conduction_bottom_of_the_other_spin_eV": 0.3, "hole_mass_mₑ": 21, "hole_masses_by_direction_mₑ": {"in the ab plane": 27, "along c": 14}, "hole_density_of_states_mass_mₑ": 18, "effective_density_of_valence_states_at_300_K_per_cm3": 1.9e+21, "valence_top_at": "zone-boundary point k = (0, 0.5, 1)", "distance_to_the_next_valence_band_of_its_spin_eV": 0.0, "distance_to_the_valence_top_of_the_other_spin_eV": 2.98}, "structure": {"cell": {"a": 5.059, "c": 13.78}, "sites": [["Ga", "3a", 0, 0, 0], ["Mo", "3b", 0, 0, 0.5], ["F", "18f", 0.0181, 0.3748, 0.746]], "relaxed_in": "r²SCAN+U (U = 2.7 eV on Mo)", "starting_structure": "a calculated one, made by putting other elements into a structure from the Materials Project or the Crystallography Open Database and relaxing it with the learned potential PET-OMat"}, "ground_state": {"method": "r²SCAN+U", "program": "dft", "energy_above_hull_meV_per_atom": 0, "magnetic_order": "ferromagnetic", "kind_of_order_is_decided_in_this_method": false}, "notes_on_the_results": {"notes": ["HSE06 puts a band edge in another valley, so the masses may differ from these.", "HSE06 puts the conduction bottom in the other spin, so the electrons' masses may differ from these.", "The remaining notes are on the crystal's structure and ground state.", "The magnetic order is undecided, since the lowest states are too close to rank with confidence.", "The gap depends on the order: in r²SCAN+U and on the same k-points, another state, with opposed spins and no net moment, has a gap that is 0.12 eV wider."], "on_the_method": {"known_error": "We have no test on magnets or on bands as narrow as its holes', whose masses depend strongly on the functional and the U, and whose real carriers often hop as small polarons."}}, "run_times": {"this_property": ["r²SCAN+U single point with band energies, 5 runs (8 atoms, 8×8×8 k-mesh, spin-polarised): from 9 s (bands at 90 k-points) to 16 s (bands at 320 k-points) on 16 vCPUs (AMD EPYC), summing to 61 s.", "BoltzTraP2, band interpolation and Boltzmann transport (8 atoms, 5 bands, 569 irreducible k-points): 9 s on 4 vCPUs (Intel Xeon).", "Together these used 17 vCPU-minutes."]}}